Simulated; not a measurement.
{"material": "W on ZnTe(001)", "family": "semiconductors under one contact", "design": {"semiconductor": "ZnTe", "face": "(001)", "contact": "W"}, "name": "W on ZnTe(001)", "semiconductor": "ZnTe", "semiconductor_face": "(001)", "contact": "W", "contact_structure": "bcc", "contact_space_group": "Im-3m", "spin": "none, so any magnetic order is left out", "terminating_element": null, "segregated_element": null, "method": "Periodic cells of alternating semiconductor and contact, each with two interfaces and its own orientation of the contact, which takes the strain. The learned potential PET-MAD chose each cell's endings and arrangement. Our DFT code then relaxed all but the semiconductor's middle in r²SCAN (PAW, 480 eV). A barrier joins r²SCAN's Fermi level to the bulk's HSE06 band edges through the electrostatic potential in that middle, with spin–orbit coupling in the valence edge. It and the interface energy are means of the cell's two interfaces. The interface energy is against the bulk semiconductor and the strained contact, whose strain energy is the learned potential's, at the chemical potentials given, and against the pure element for any added atoms. A relaxation has settled once its forces are under 0.12 eV/Å and the next step promises under 0.03 eV, or once they are under 0.35 eV/Å and two steps have gained under 0.03 eV.", "check_against_measurements": {"summary": "The calculated electron barriers were compared with 84 published values, for cleanly laid metals and a few silicides on 16 semiconductors, and their difference between two semiconductors under one contact was 0.42 eV off (root mean square), or 0.38 eV without two partly finished cases. Diamond, SiC, GaN and ZnO were then set aside, as their barriers had been 0.6 to 1.2 eV off in separate checks of changing the contact, and on the other eleven it was 0.30 eV off, against 0.58 eV for predicting none, with barriers that were 0.16 eV too low on average, and nearly 0.4 eV on ZnS, ZnTe and CdTe. The difference between two contacts on one III–V crystal was worse than predicting none, and so was that between two nitrides or other such compounds on Si or Ge. On Ge, counting a later comparison, six of the seven contacts that were calculated under 0.35 eV measure 0.49 to 0.60. The ordered alloys, InAs, GaSb, AlSb, AlP, BP, BAs, BeTe, CdSe, the polar faces of CdS, compound contacts on any of these but Si and Ge, hole barriers, interface energies and the effect of changing the face are unchecked.", "properties": {"electron barrier": {"bar": "missed, with an error in a change of 0.42 eV, against a bar of 0.40 and 1.50 for predicting no change, once two partly finished cases are counted", "least_change_taken_as_resolved": "0.45 eV"}}, "failed": {"a barrier's change between two contacts on one III–V crystal": "an error in a change of 0.22 eV, against a bar of 0.40 and 0.17 for predicting no change", "a barrier's change between two nitrides or other such compounds on Si or Ge": "an error in a change of 0.36 eV, against a bar of 0.40 and 0.26 for predicting no change"}}, "notes": ["every interface is clean and at 0 K; the search lets the outer 3 to 4 Å of each crystal mix, which for a reactive metal can take up most or all of the contact, as that may be only 11 Å thick", "the search is short and can miss the lowest arrangement, and the barriers have no image lowering or band bending", "the k-mesh is shifted to leave out the zone's centre, so states at a band's very edge aren't sampled; a negative barrier means that the Fermi level lies in the band, and its size is rough", "VASP supplied the band edges' small steps from the k-mesh to the true extrema, and the spin–orbit shift"], "caution": "Some of these results are doubtful; see the notes after them.", "electron_barrier_eV": 1.25, "hole_barrier_eV": 0.71, "hse06_band_gap_eV": 1.96, "interface_energy_J_per_m2": 2.26, "values_are": "means over the cells", "cells_without_a_result": 0, "barrier_standard_error_eV": 0.29, "barrier_standard_error_is": "from the difference between a cell's two interfaces", "chemical_potentials_against_the_elements_eV": {"Zn": -0.57, "Te": -0.57, "W": 0.0}, "cells": [{"contact_face": "(110)", "contact_strains_percent": [2.3, -3.5], "area_angstrom2": 56.1, "formula": "Te28W48Zn24", "electron_barrier_eV": 1.49, "hole_barrier_eV": 0.47, "interface_energy_J_per_m2": 2.13, "rough_electron_barriers_at_the_semiconductors_upper_and_lower_faces_from_the_field_in_its_middle_eV": [1.15, 1.83], "k_mesh": [6, 4, 1], "largest_force_eV_per_angstrom": 0.058, "relaxation_settled": true, "thickest_mixed_layer_angstrom": 0.0, "contact_atoms": 48, "contact_atoms_over_3.6_angstrom_from_the_semiconductors": 32, "structure_from_the_learned_potential": {"lattice_angstrom": [[4.324, 4.324, 0.0], [-8.647, 4.324, 0.0], [-4.952, -0.545, 39.434]], "species": ["W", "W", "W", "W", "W", "W", "W", "W", "W", "W", "W", "W", "W", "W", "W", "W", "Te", "Zn", "Te", "Te", "Zn", "Zn", "Te", "Te", "Te", "Zn", "Zn", "Zn", "Te", "Te", "Te", "Zn", "Zn", "Zn", "Te", "Te", "Te", "Zn", "Zn", "Zn", "Te", "Te", "Te", "Zn", "Zn", "Zn", "Te", "Te", "Te", "Zn", "Zn", "Zn", "Te", "Te", "Te", "Zn", "Zn", "Zn", "Te", "Te", "Te", "Zn", "Zn", "Te", "Te", "Zn", "Te", "Te", "W", "W", "W", "W", "W", "W", "W", "W", "W", "W", "W", "W", "W", "W", "W", "W", "W", "W", "W", "W", "W", "W", "W", "W", "W", "W", "W", "W", "W", "W", "W", "W"], "cartesian_positions_angstrom": [[-1.446, 4.957, -16.898], [-3.605, 2.797, -16.867], [1.263, 4.429, -16.851], [-6.299, 3.342, -16.849], [-4.151, 5.503, -16.838], [-0.9, 2.252, -16.836], [-4.685, 8.21, -16.834], [-6.843, 6.044, -16.833], [-2.522, 3.881, -14.709], [-0.406, 6.003, -14.7], [-5.788, 7.181, -14.665], [-7.876, 4.944, -14.663], [0.173, 3.357, -14.58], [-3.053, 6.578, -14.579], [-5.187, 4.422, -14.502], [-1.989, 1.217, -14.491], [-3.642, 2.737, -12.468], [-1.538, 4.989, -12.438], [-0.191, 1.722, -12.341], [-4.705, 6.211, -12.332], [-6.871, 3.849, -12.332], [1.826, 3.79, -12.294], [-2.023, 4.638, -9.914], [2.074, 4.574, -9.855], [-6.525, 4.399, -9.856], [-4.272, 4.296, -8.521], [4.266, 4.243, -8.431], [0.007, 4.294, -8.34], [-4.334, 6.432, -6.883], [-0.01, 2.116, -6.867], [0.022, 6.52, -6.867], [-2.162, 2.162, -5.35], [-2.162, 6.486, -5.35], [2.162, 2.162, -5.35], [-2.162, 4.324, -3.822], [-6.486, 4.324, -3.822], [2.162, 4.324, -3.822], [0.0, 0.0, -2.293], [0.0, 4.324, -2.293], [-4.324, 4.324, -2.293], [0.0, 2.162, -0.764], [0.0, 6.486, -0.764], [-4.324, 6.486, -0.764], [-2.162, 6.486, 0.764], [2.162, 2.162, 0.764], [-2.162, 2.162, 0.764], [-6.486, 4.324, 2.293], [2.162, 4.324, 2.293], [-2.162, 4.324, 2.293], [0.0, 4.324, 3.822], [-4.324, 4.324, 3.822], [0.0, 0.0, 3.822], [0.0, 6.486, 5.35], [-4.324, 6.486, 5.35], [0.0, 2.162, 5.35], [2.175, 2.232, 6.882], [-2.12, 2.056, 6.962], [-2.167, 6.508, 6.811], [-6.856, 4.336, 8.223], [2.048, 4.289, 8.531], [-2.022, 4.37, 8.488], [-4.483, 4.087, 8.88], [2.225, 4.471, 11.191], [-4.116, 2.148, 11.221], [-0.033, 2.349, 11.238], [-1.921, 4.388, 11.258], [-5.32, 5.537, 11.519], [-3.154, 7.639, 11.53], [1.718, 2.779, 13.463], [-1.536, 6.076, 13.467], [-0.422, 0.627, 13.471], [-3.713, 3.887, 13.471], [1.216, 5.47, 13.614], [-1.012, 3.367, 13.623], [-6.388, 4.423, 13.739], [-4.227, 6.576, 13.76], [0.099, 4.421, 15.782], [-2.064, 2.256, 15.785], [-4.759, 2.792, 15.796], [0.631, 1.724, 15.799], [2.796, 3.88, 15.809], [-2.6, 4.955, 15.807], [-3.145, 7.663, 15.886], [-5.31, 5.498, 15.888], [-0.455, 0.642, 18.067], [-6.392, 4.416, 18.094], [1.707, 2.805, 18.067], [1.174, 5.499, 18.067], [-3.68, 3.868, 18.067], [-4.23, 6.578, 18.096], [-0.986, 3.335, 18.068], [-1.518, 6.029, 18.066], [0.626, 1.722, 20.335], [-5.312, 5.498, 20.324], [2.79, 3.883, 20.335], [-2.067, 2.256, 20.328], [-2.603, 4.952, 20.335], [-3.151, 7.658, 20.327], [0.094, 4.42, 20.329], [-4.764, 2.788, 20.334]]}, "structure_relaxed_in_r2scan": {"lattice_angstrom": [[4.324, 4.324, 0.0], [-8.647, 4.324, 0.0], [-4.937, -0.569, 39.446]], "species": ["W", "W", "W", "W", "W", "W", "W", "W", "W", "W", "W", "W", "W", "W", "W", "W", "Te", "Zn", "Te", "Te", "Zn", "Zn", "Te", "Te", "Te", "Zn", "Zn", "Zn", "Te", "Te", "Te", "Zn", "Zn", "Zn", "Te", "Te", "Te", "Zn", "Zn", "Zn", "Te", "Te", "Te", "Zn", "Zn", "Zn", "Te", "Te", "Te", "Zn", "Zn", "Zn", "Te", "Te", "Te", "Zn", "Zn", "Zn", "Te", "Te", "Te", "Zn", "Zn", "Te", "Te", "Zn", "Te", "Te", "W", "W", "W", "W", "W", "W", "W", "W", "W", "W", "W", "W", "W", "W", "W", "W", "W", "W", "W", "W", "W", "W", "W", "W", "W", "W", "W", "W", "W", "W", "W", "W"], "cartesian_positions_angstrom": [[-1.442, 4.977, -16.895], [-3.614, 2.822, -16.881], [1.243, 4.45, -16.861], [-6.3, 3.351, -16.866], [-4.154, 5.523, -16.85], [-0.908, 2.271, -16.844], [-4.69, 8.227, -16.852], [-6.851, 6.059, -16.851], [-2.539, 3.891, -14.707], [-0.411, 6.014, -14.65], [-5.789, 7.194, -14.664], [-7.883, 4.961, -14.661], [0.184, 3.364, -14.579], [-3.062, 6.586, -14.594], [-5.219, 4.461, -14.549], [-1.969, 1.22, -14.549], [-3.662, 2.785, -12.444], [-1.492, 4.92, -12.449], [-0.217, 1.75, -12.344], [-4.686, 6.206, -12.351], [-6.798, 3.845, -12.384], [1.792, 3.901, -12.347], [-2.03, 4.717, -9.896], [2.058, 4.507, -9.857], [-6.527, 4.248, -9.865], [-4.263, 4.287, -8.504], [4.251, 4.239, -8.436], [-0.008, 4.28, -8.328], [-4.339, 6.43, -6.881], [-0.011, 2.098, -6.868], [0.022, 6.506, -6.857], [-2.162, 2.162, -5.35], [-2.162, 6.486, -5.35], [2.162, 2.162, -5.35], [-2.162, 4.324, -3.822], [-6.486, 4.324, -3.822], [2.162, 4.324, -3.822], [0.0, 0.0, -2.293], [0.0, 4.324, -2.293], [-4.324, 4.324, -2.293], [0.0, 2.162, -0.764], [0.0, 6.486, -0.764], [-4.324, 6.486, -0.764], [-2.162, 6.486, 0.764], [2.162, 2.162, 0.764], [-2.162, 2.162, 0.764], [-6.486, 4.324, 2.293], [2.162, 4.324, 2.293], [-2.162, 4.324, 2.293], [0.0, 4.324, 3.822], [-4.324, 4.324, 3.822], [0.0, 0.0, 3.822], [0.0, 6.486, 5.35], [-4.324, 6.486, 5.35], [0.0, 2.162, 5.35], [2.176, 2.245, 6.883], [-2.116, 2.054, 6.978], [-2.168, 6.52, 6.803], [-6.856, 4.348, 8.222], [2.084, 4.289, 8.557], [-2.014, 4.396, 8.525], [-4.473, 4.128, 8.822], [2.223, 4.442, 11.223], [-4.098, 2.156, 11.226], [-0.059, 2.337, 11.249], [-1.962, 4.386, 11.279], [-5.355, 5.577, 11.509], [-3.139, 7.602, 11.525], [1.712, 2.777, 13.449], [-1.526, 6.05, 13.467], [-0.441, 0.624, 13.484], [-3.696, 3.868, 13.477], [1.222, 5.453, 13.622], [-1.027, 3.368, 13.631], [-6.389, 4.414, 13.727], [-4.228, 6.563, 13.739], [0.099, 4.413, 15.785], [-2.066, 2.248, 15.785], [-4.758, 2.791, 15.792], [0.632, 1.71, 15.792], [2.803, 3.865, 15.828], [-2.606, 4.955, 15.828], [-3.143, 7.655, 15.874], [-5.308, 5.494, 15.88], [-0.448, 0.635, 18.065], [-6.386, 4.413, 18.087], [1.706, 2.799, 18.066], [1.18, 5.493, 18.07], [-3.677, 3.861, 18.067], [-4.224, 6.574, 18.104], [-0.982, 3.331, 18.071], [-1.514, 6.027, 18.066], [0.635, 1.714, 20.331], [-5.308, 5.49, 20.321], [2.799, 3.874, 20.334], [-2.064, 2.251, 20.329], [-2.598, 4.951, 20.336], [-3.144, 7.653, 20.335], [0.1, 4.414, 20.328], [-4.76, 2.787, 20.332]]}}, {"contact_face": "(100)", "contact_strains_percent": [1.7, 1.7], "area_angstrom2": 93.5, "formula": "Te43W79Zn35", "electron_barrier_eV": 1.17, "hole_barrier_eV": 0.79, "interface_energy_J_per_m2": 2.31, "rough_electron_barriers_at_the_semiconductors_upper_and_lower_faces_from_the_field_in_its_middle_eV": [1.88, 0.47], "k_mesh": [4, 4, 1], "largest_force_eV_per_angstrom": 0.058, "relaxation_settled": true, "thickest_mixed_layer_angstrom": 0.1, "contact_atoms": 79, "contact_atoms_over_3.6_angstrom_from_the_semiconductors": 48, "structure_from_the_learned_potential": {"lattice_angstrom": [[4.324, 8.647, 0.0], [-8.647, 4.324, 0.0], [-4.919, 0.406, 38.525]], "species": ["W", "W", "W", "W", "W", "W", "W", "W", "W", "W", "W", "W", "W", "W", "W", "W", "W", "W", "W", "W", "W", "W", "W", "W", "W", "W", "W", "Te", "Te", "Te", "Te", "Te", "Te", "Te", "Zn", "Zn", "Zn", "Zn", "Zn", "Te", "Te", "Te", "Te", "Te", "Zn", "Zn", "Zn", "Zn", "Zn", "Te", "Te", "Te", "Te", "Te", "Zn", "Zn", "Zn", "Zn", "Zn", "Te", "Te", "Te", "Te", "Te", "Zn", "Zn", "Zn", "Zn", "Zn", "Te", "Te", "Te", "Te", "Te", "Zn", "Zn", "Zn", "Zn", "Zn", "Te", "Te", "Te", "Te", "Te", "Zn", "Zn", "Zn", "Zn", "Zn", "Te", "Te", "Te", "Te", "Te", "Zn", "Zn", "Zn", "Te", "Te", "Te", "Te", "Te", "Te", "Zn", "W", "W", "W", "W", "W", "Zn", "W", "W", "W", "W", "W", "W", "W", "W", "W", "W", "W", "W", "W", "W", "W", "W", "W", "W", "W", "W", "W", "W", "W", "W", "W", "W", "W", "W", "W", "W", "W", "W", "W", "W", "W", "W", "W", "W", "W", "W", "W", "W", "W", "W", "W", "W", "W"], "cartesian_positions_angstrom": [[0.013, 1.859, -15.489], [2.899, 7.625, -15.476], [1.45, 4.741, -15.475], [-2.883, 3.306, -15.458], [-5.736, 4.737, -15.456], [-4.3, 7.62, -15.459], [0.005, 9.072, -15.457], [-2.847, 10.519, -15.445], [-1.449, 6.176, -15.442], [-2.165, 1.131, -13.925], [-6.454, 6.91, -13.911], [-4.997, 9.799, -13.902], [0.7, 6.906, -13.898], [-2.139, 8.358, -13.845], [-7.907, 4.04, -13.841], [-0.715, 4.012, -13.838], [-3.609, 5.451, -13.799], [-4.995, 2.578, -13.8], [-0.009, 1.867, -12.485], [1.557, 4.745, -12.442], [2.772, 7.645, -12.41], [-4.36, 7.698, -12.388], [-5.838, 4.779, -12.398], [-2.772, 3.218, -12.384], [0.102, 8.983, -12.346], [-2.799, 10.494, -12.316], [-1.512, 6.264, -12.304], [-4.982, 9.906, -10.73], [0.68, 6.704, -10.696], [-6.655, 6.912, -10.669], [-1.797, 1.04, -10.493], [-2.095, 8.438, -10.504], [-2.316, 4.666, -10.057], [-6.475, 3.504, -10.011], [-8.557, 4.382, -8.594], [-4.417, 4.283, -8.491], [-4.063, 8.727, -8.336], [-0.187, 8.616, -8.46], [-0.482, 4.277, -8.259], [0.038, 10.779, -6.934], [-4.359, 6.486, -6.967], [-4.335, 10.908, -6.885], [0.02, 2.119, -6.917], [-0.012, 6.473, -6.877], [2.162, 6.486, -5.35], [-2.162, 2.162, -5.35], [-2.162, 6.486, -5.35], [-2.162, 10.809, -5.35], [-6.486, 6.486, -5.35], [2.162, 8.647, -3.822], [-2.162, 4.324, -3.822], [-2.162, 8.647, -3.822], [-6.486, 4.324, -3.822], [-6.486, 8.647, -3.822], [-4.324, 8.647, -2.293], [0.0, 0.0, -2.293], [0.0, 4.324, -2.293], [0.0, 8.647, -2.293], [-4.324, 4.324, -2.293], [-4.324, 10.809, -0.764], [0.0, 2.162, -0.764], [0.0, 6.486, -0.764], [0.0, 10.809, -0.764], [-4.324, 6.486, -0.764], [-2.162, 6.486, 0.764], [-2.162, 10.809, 0.764], [-6.486, 6.486, 0.764], [2.162, 6.486, 0.764], [-2.162, 2.162, 0.764], [-2.162, 8.647, 2.293], [-6.486, 4.324, 2.293], [-6.486, 8.647, 2.293], [2.162, 8.647, 2.293], [-2.162, 4.324, 2.293], [0.0, 4.324, 3.822], [0.0, 8.647, 3.822], [-4.324, 4.324, 3.822], [-4.324, 8.647, 3.822], [-8.647, 4.324, 3.822], [0.0, 6.486, 5.35], [0.0, 10.809, 5.35], [-4.324, 6.486, 5.35], [-4.324, 10.809, 5.35], [0.0, 2.162, 5.35], [-6.489, 6.486, 6.951], [2.175, 6.485, 6.954], [-2.171, 2.142, 6.919], [-2.17, 6.362, 6.807], [-2.164, 10.995, 6.854], [-1.909, 4.323, 8.385], [-2.135, 8.661, 8.22], [2.319, 8.65, 8.505], [-6.638, 4.344, 8.561], [1.954, 4.325, 8.521], [-4.246, 4.093, 9.344], [-4.371, 8.286, 9.384], [0.064, 8.173, 9.539], [-0.673, 6.66, 11.527], [-3.348, 3.254, 11.747], [-4.325, 7.178, 11.896], [0.493, 1.552, 12.091], [2.93, 7.067, 12.119], [-2.446, 10.253, 11.985], [-0.592, 3.825, 13.786], [-2.123, 7.92, 13.652], [-3.489, 12.282, 13.754], [-4.681, 9.356, 13.725], [0.794, 6.595, 13.805], [-3.445, 5.156, 13.799], [2.141, 9.518, 13.838], [-0.534, 10.901, 13.839], [-6.249, 6.644, 13.839], [0.158, 1.539, 15.148], [3.039, 7.293, 15.182], [-5.598, 4.429, 15.217], [1.623, 4.442, 15.228], [-2.72, 10.171, 15.277], [0.091, 8.716, 15.255], [-1.334, 5.866, 15.279], [-2.749, 3.012, 15.288], [-4.149, 7.298, 15.339], [2.32, 9.465, 16.765], [-3.474, 12.365, 16.801], [-0.577, 3.687, 16.782], [-4.897, 9.484, 16.818], [-2.026, 8.028, 16.839], [0.864, 6.582, 16.833], [-6.359, 6.59, 16.837], [-3.456, 5.143, 16.86], [-0.571, 10.906, 16.857], [-4.191, 7.305, 18.413], [-1.29, 5.861, 18.393], [1.58, 4.427, 18.372], [-5.634, 4.424, 18.367], [-2.738, 2.976, 18.388], [0.14, 1.54, 18.36], [-2.742, 10.2, 18.39], [0.151, 8.744, 18.38], [3.022, 7.313, 18.358], [-6.352, 6.588, 19.95], [-3.463, 5.143, 19.951], [-0.577, 3.702, 19.941], [-3.468, 12.356, 19.938], [-0.578, 10.91, 19.946], [2.306, 9.469, 19.935], [-4.909, 9.473, 19.945], [-2.018, 8.028, 19.95], [0.866, 6.586, 19.949], [0.14, 1.544, 21.53], [-5.632, 4.431, 21.524], [-2.738, 2.984, 21.512], [3.022, 7.312, 21.528], [-2.745, 10.193, 21.506], [0.149, 8.746, 21.525], [1.58, 4.427, 21.527], [-4.19, 7.306, 21.522], [-1.295, 5.869, 21.52]]}, "structure_relaxed_in_r2scan": {"lattice_angstrom": [[4.324, 8.647, 0.0], [-8.647, 4.324, 0.0], [-4.933, 0.35, 38.432]], "species": ["W", "W", "W", "W", "W", "W", "W", "W", "W", "W", "W", "W", "W", "W", "W", "W", "W", "W", "W", "W", "W", "W", "W", "W", "W", "W", "W", "Te", "Te", "Te", "Te", "Te", "Te", "Te", "Zn", "Zn", "Zn", "Zn", "Zn", "Te", "Te", "Te", "Te", "Te", "Zn", "Zn", "Zn", "Zn", "Zn", "Te", "Te", "Te", "Te", "Te", "Zn", "Zn", "Zn", "Zn", "Zn", "Te", "Te", "Te", "Te", "Te", "Zn", "Zn", "Zn", "Zn", "Zn", "Te", "Te", "Te", "Te", "Te", "Zn", "Zn", "Zn", "Zn", "Zn", "Te", "Te", "Te", "Te", "Te", "Zn", "Zn", "Zn", "Zn", "Zn", "Te", "Te", "Te", "Te", "Te", "Zn", "Zn", "Zn", "Te", "Te", "Te", "Te", "Te", "Te", "Zn", "W", "W", "W", "W", "W", "Zn", "W", "W", "W", "W", "W", "W", "W", "W", "W", "W", "W", "W", "W", "W", "W", "W", "W", "W", "W", "W", "W", "W", "W", "W", "W", "W", "W", "W", "W", "W", "W", "W", "W", "W", "W", "W", "W", "W", "W", "W", "W", "W", "W", "W", "W", "W", "W"], "cartesian_positions_angstrom": [[0.024, 1.896, -15.42], [2.911, 7.658, -15.406], [1.46, 4.781, -15.399], [-2.872, 3.35, -15.405], [-5.729, 4.767, -15.413], [-4.291, 7.659, -15.396], [0.016, 9.104, -15.392], [-2.843, 10.554, -15.374], [-1.432, 6.212, -15.376], [-2.157, 1.175, -13.842], [-6.444, 6.941, -13.838], [-4.988, 9.834, -13.828], [0.706, 6.957, -13.813], [-2.14, 8.391, -13.802], [-7.89, 4.072, -13.816], [-0.712, 4.051, -13.812], [-3.609, 5.492, -13.765], [-4.978, 2.61, -13.767], [0.013, 1.906, -12.449], [1.548, 4.754, -12.386], [2.806, 7.689, -12.371], [-4.375, 7.694, -12.35], [-5.807, 4.827, -12.37], [-2.79, 3.264, -12.355], [0.107, 9.079, -12.313], [-2.807, 10.505, -12.279], [-1.473, 6.298, -12.272], [-4.975, 9.971, -10.692], [0.707, 6.71, -10.667], [-6.646, 6.914, -10.619], [-1.86, 1.137, -10.516], [-2.106, 8.451, -10.462], [-2.313, 4.712, -10.012], [-6.419, 3.518, -9.986], [-8.501, 4.364, -8.594], [-4.386, 4.282, -8.444], [-4.081, 8.664, -8.37], [-0.103, 8.669, -8.548], [-0.457, 4.297, -8.253], [0.039, 10.772, -6.912], [-4.364, 6.474, -6.93], [-4.332, 10.865, -6.897], [0.012, 2.12, -6.923], [-0.011, 6.508, -6.886], [2.162, 6.486, -5.35], [-2.162, 2.162, -5.35], [-2.162, 6.486, -5.35], [-2.162, 10.809, -5.35], [-6.486, 6.486, -5.35], [2.162, 8.647, -3.822], [-2.162, 4.324, -3.822], [-2.162, 8.647, -3.822], [-6.486, 4.324, -3.822], [-6.486, 8.647, -3.822], [-4.324, 8.647, -2.293], [0.0, 0.0, -2.293], [0.0, 4.324, -2.293], [0.0, 8.647, -2.293], [-4.324, 4.324, -2.293], [-4.324, 10.809, -0.764], [0.0, 2.162, -0.764], [0.0, 6.486, -0.764], [0.0, 10.809, -0.764], [-4.324, 6.486, -0.764], [-2.162, 6.486, 0.764], [-2.162, 10.809, 0.764], [-6.486, 6.486, 0.764], [2.162, 6.486, 0.764], [-2.162, 2.162, 0.764], [-2.162, 8.647, 2.293], [-6.486, 4.324, 2.293], [-6.486, 8.647, 2.293], [2.162, 8.647, 2.293], [-2.162, 4.324, 2.293], [0.0, 4.324, 3.822], [0.0, 8.647, 3.822], [-4.324, 4.324, 3.822], [-4.324, 8.647, 3.822], [-8.647, 4.324, 3.822], [0.0, 6.486, 5.35], [0.0, 10.809, 5.35], [-4.324, 6.486, 5.35], [-4.324, 10.809, 5.35], [0.0, 2.162, 5.35], [-6.48, 6.502, 6.962], [2.173, 6.494, 6.965], [-2.179, 2.14, 6.915], [-2.169, 6.368, 6.813], [-2.161, 11.004, 6.862], [-1.882, 4.322, 8.388], [-2.114, 8.667, 8.217], [2.308, 8.668, 8.492], [-6.617, 4.356, 8.579], [1.97, 4.337, 8.527], [-4.213, 4.14, 9.328], [-4.344, 8.339, 9.401], [0.069, 8.187, 9.597], [-0.711, 6.651, 11.53], [-3.305, 3.24, 11.829], [-4.379, 7.18, 11.905], [0.408, 1.575, 12.142], [2.858, 7.115, 12.099], [-2.466, 10.32, 11.932], [-0.493, 3.798, 13.77], [-2.168, 7.948, 13.662], [-3.504, 12.266, 13.758], [-4.687, 9.409, 13.707], [0.794, 6.573, 13.824], [-3.504, 5.196, 13.801], [2.176, 9.436, 13.757], [-0.587, 10.869, 13.854], [-6.281, 6.62, 13.844], [0.137, 1.516, 15.198], [3.031, 7.263, 15.196], [-5.616, 4.415, 15.219], [1.623, 4.426, 15.25], [-2.725, 10.151, 15.254], [0.104, 8.698, 15.247], [-1.363, 5.848, 15.241], [-2.744, 2.99, 15.212], [-4.172, 7.299, 15.296], [2.31, 9.449, 16.734], [-3.477, 12.348, 16.792], [-0.579, 3.674, 16.76], [-4.911, 9.466, 16.809], [-2.024, 8.009, 16.824], [0.855, 6.561, 16.822], [-6.366, 6.56, 16.835], [-3.456, 5.108, 16.832], [-0.561, 10.896, 16.828], [-4.187, 7.288, 18.379], [-1.292, 5.839, 18.365], [1.579, 4.407, 18.361], [-5.635, 4.404, 18.346], [-2.736, 2.959, 18.355], [0.134, 1.525, 18.352], [-2.738, 10.175, 18.362], [0.147, 8.726, 18.36], [3.023, 7.298, 18.339], [-6.353, 6.574, 19.934], [-3.469, 5.129, 19.928], [-0.584, 3.687, 19.914], [-3.467, 12.338, 19.917], [-0.581, 10.893, 19.926], [2.299, 9.452, 19.897], [-4.91, 9.455, 19.92], [-2.026, 8.011, 19.922], [0.855, 6.57, 19.936], [0.138, 1.528, 21.501], [-5.631, 4.417, 21.486], [-2.744, 2.968, 21.492], [3.02, 7.288, 21.489], [-2.749, 10.172, 21.492], [0.135, 8.726, 21.488], [1.581, 4.41, 21.5], [-4.191, 7.288, 21.509], [-1.301, 5.854, 21.499]]}}, {"contact_face": "(211)", "contact_strains_percent": [5.0, -3.5], "area_angstrom2": 74.8, "formula": "Te33W59Zn28", "electron_barrier_eV": 1.09, "hole_barrier_eV": 0.87, "interface_energy_J_per_m2": 2.33, "rough_electron_barriers_at_the_semiconductors_upper_and_lower_faces_from_the_field_in_its_middle_eV": [1.46, 0.73], "k_mesh": [4, 4, 1], "largest_force_eV_per_angstrom": 0.086, "relaxation_settled": true, "thickest_mixed_layer_angstrom": 0.0, "contact_atoms": 59, "contact_atoms_over_3.6_angstrom_from_the_semiconductors": 34, "structure_from_the_learned_potential": {"lattice_angstrom": [[8.647, 0.0, 0.0], [0.0, 8.647, 0.0], [-4.157, -4.32, 36.115]], "species": ["W", "W", "W", "W", "W", "W", "W", "W", "W", "W", "W", "W", "W", "W", "W", "W", "W", "Te", "Te", "Te", "Te", "Te", "Zn", "Zn", "Zn", "Zn", "Te", "Te", "Te", "Te", "Zn", "Zn", "Zn", "Zn", "Te", "Te", "Te", "Te", "Zn", "Zn", "Zn", "Zn", "Te", "Te", "Te", "Te", "Zn", "Zn", "Zn", "Zn", "Te", "Te", "Te", "Te", "Zn", "Zn", "Zn", "Zn", "Te", "Te", "Te", "Te", "Zn", "Zn", "Zn", "Zn", "Te", "Te", "Te", "Te", "Zn", "Zn", "Zn", "Zn", "Te", "Te", "Te", "Te", "W", "W", "W", "W", "W", "W", "W", "W", "W", "W", "W", "W", "W", "W", "W", "W", "W", "W", "W", "W", "W", "W", "W", "W", "W", "W", "W", "W", "W", "W", "W", "W", "W", "W", "W", "W", "W", "W", "W", "W", "W", "W"], "cartesian_positions_angstrom": [[7.69, 2.162, -14.302], [1.972, 2.162, -14.314], [4.833, 6.485, -14.293], [1.967, 6.485, -14.315], [4.84, 2.161, -14.277], [7.699, 6.485, -14.244], [0.968, 4.362, -13.04], [0.97, 8.608, -13.039], [3.836, 8.65, -13.009], [3.834, 4.321, -13.009], [6.695, 8.656, -12.942], [6.695, 4.317, -12.943], [0.004, 6.487, -11.888], [2.904, 6.488, -11.835], [5.635, 6.486, -11.804], [2.915, 2.163, -11.82], [5.57, 2.163, -11.76], [8.544, 2.161, -11.635], [2.273, 4.376, -10.025], [2.275, 8.59, -10.022], [6.353, 8.542, -9.986], [6.349, 4.42, -9.985], [-0.002, 4.34, -8.502], [0.0, 8.625, -8.498], [4.278, 4.348, -8.316], [4.281, 8.634, -8.315], [4.323, 6.49, -6.834], [4.324, 2.167, -6.87], [0.002, 6.482, -6.925], [-0.002, 2.16, -6.971], [6.486, 2.162, -5.35], [6.486, 6.486, -5.35], [2.162, 2.162, -5.35], [2.162, 6.486, -5.35], [6.486, 4.324, -3.822], [6.486, 8.647, -3.822], [2.162, 4.324, -3.822], [2.162, 8.647, -3.822], [0.0, 0.0, -2.293], [0.0, 4.324, -2.293], [4.324, 0.0, -2.293], [4.324, 4.324, -2.293], [0.0, 2.162, -0.764], [0.0, 6.486, -0.764], [4.324, 2.162, -0.764], [4.324, 6.486, -0.764], [2.162, 6.486, 0.764], [2.162, 2.162, 0.764], [6.486, 6.486, 0.764], [6.486, 2.162, 0.764], [2.162, 8.647, 2.293], [2.162, 4.324, 2.293], [6.486, 8.647, 2.293], [6.486, 4.324, 2.293], [4.324, 4.324, 3.822], [4.324, 0.0, 3.822], [8.647, 4.324, 3.822], [8.647, 0.0, 3.822], [4.324, 6.486, 5.35], [4.324, 2.162, 5.35], [8.647, 6.486, 5.35], [8.647, 2.162, 5.35], [6.487, 2.158, 6.867], [6.487, 6.482, 6.867], [2.151, 2.164, 6.895], [2.151, 6.488, 6.895], [6.615, 4.32, 8.359], [6.615, 8.644, 8.359], [2.158, 4.325, 8.452], [2.158, 8.649, 8.452], [4.483, 4.324, 9.955], [4.483, 0.0, 9.955], [0.174, 8.642, 10.424], [0.174, 4.318, 10.424], [6.598, 6.481, 11.325], [6.599, 2.158, 11.325], [2.744, 6.483, 11.46], [2.745, 2.159, 11.46], [4.494, 4.32, 12.812], [4.494, -0.003, 12.812], [7.549, 4.321, 12.871], [7.548, 8.645, 12.871], [1.586, 8.644, 12.938], [1.586, 4.319, 12.938], [6.449, 6.484, 14.089], [6.449, 2.161, 14.088], [3.588, 2.16, 14.108], [3.588, 6.484, 14.108], [0.684, 2.159, 14.121], [0.685, 6.483, 14.12], [5.47, 4.322, 15.353], [5.47, -0.002, 15.353], [8.335, 4.321, 15.4], [8.335, -0.002, 15.4], [2.586, -0.002, 15.415], [2.586, 4.321, 15.415], [1.634, 2.161, 16.673], [1.632, 6.484, 16.669], [7.39, 2.161, 16.668], [7.39, 6.485, 16.668], [4.524, 2.161, 16.666], [4.523, 6.484, 16.668], [0.664, -0.001, 17.969], [0.664, 4.324, 17.969], [6.422, -0.001, 17.961], [6.423, 4.324, 17.961], [3.547, 0.0, 17.965], [3.547, 4.323, 17.965], [8.365, 6.486, 19.248], [8.364, 2.162, 19.248], [5.475, 6.486, 19.243], [5.469, 2.163, 19.25], [2.598, 6.486, 19.255], [2.597, 2.163, 19.257], [7.403, 4.33, 20.539], [7.403, -0.003, 20.539], [4.511, 4.326, 20.58], [4.511, 0.002, 20.579], [1.634, 4.324, 20.569], [1.633, 0.003, 20.569]]}, "structure_relaxed_in_r2scan": {"lattice_angstrom": [[8.647, 0.0, 0.0], [0.0, 8.647, 0.0], [-4.166, -4.322, 36.107]], "species": ["W", "W", "W", "W", "W", "W", "W", "W", "W", "W", "W", "W", "W", "W", "W", "W", "W", "Te", "Te", "Te", "Te", "Te", "Zn", "Zn", "Zn", "Zn", "Te", "Te", "Te", "Te", "Zn", "Zn", "Zn", "Zn", "Te", "Te", "Te", "Te", "Zn", "Zn", "Zn", "Zn", "Te", "Te", "Te", "Te", "Zn", "Zn", "Zn", "Zn", "Te", "Te", "Te", "Te", "Zn", "Zn", "Zn", "Zn", "Te", "Te", "Te", "Te", "Zn", "Zn", "Zn", "Zn", "Te", "Te", "Te", "Te", "Zn", "Zn", "Zn", "Zn", "Te", "Te", "Te", "Te", "W", "W", "W", "W", "W", "W", "W", "W", "W", "W", "W", "W", "W", "W", "W", "W", "W", "W", "W", "W", "W", "W", "W", "W", "W", "W", "W", "W", "W", "W", "W", "W", "W", "W", "W", "W", "W", "W", "W", "W", "W", "W"], "cartesian_positions_angstrom": [[7.73, 2.162, -14.314], [1.993, 2.161, -14.328], [4.874, 6.485, -14.291], [2.002, 6.485, -14.303], [4.866, 2.161, -14.291], [7.736, 6.485, -14.29], [1.0, 4.352, -13.056], [1.0, 8.618, -13.056], [3.868, 8.659, -13.009], [3.869, 4.312, -13.01], [6.737, 8.639, -12.96], [6.737, 4.332, -12.96], [0.052, 6.485, -11.873], [2.919, 6.485, -11.856], [5.741, 6.485, -11.795], [2.869, 2.162, -11.846], [5.695, 2.161, -11.826], [8.59, 2.162, -11.629], [2.248, 4.402, -10.018], [2.248, 8.569, -10.018], [6.339, 8.558, -9.965], [6.338, 4.413, -9.965], [-0.007, 4.34, -8.504], [-0.007, 8.63, -8.503], [4.261, 4.366, -8.315], [4.262, 8.606, -8.315], [4.319, 6.486, -6.811], [4.318, 2.162, -6.885], [-0.003, 6.485, -6.922], [-0.005, 2.162, -6.957], [6.486, 2.162, -5.35], [6.486, 6.486, -5.35], [2.162, 2.162, -5.35], [2.162, 6.486, -5.35], [6.486, 4.324, -3.822], [6.486, 8.647, -3.822], [2.162, 4.324, -3.822], [2.162, 8.647, -3.822], [0.0, 0.0, -2.293], [0.0, 4.324, -2.293], [4.324, 0.0, -2.293], [4.324, 4.324, -2.293], [0.0, 2.162, -0.764], [0.0, 6.486, -0.764], [4.324, 2.162, -0.764], [4.324, 6.486, -0.764], [2.162, 6.486, 0.764], [2.162, 2.162, 0.764], [6.486, 6.486, 0.764], [6.486, 2.162, 0.764], [2.162, 8.647, 2.293], [2.162, 4.324, 2.293], [6.486, 8.647, 2.293], [6.486, 4.324, 2.293], [4.324, 4.324, 3.822], [4.324, 0.0, 3.822], [8.647, 4.324, 3.822], [8.647, 0.0, 3.822], [4.324, 6.486, 5.35], [4.324, 2.162, 5.35], [8.647, 6.486, 5.35], [8.647, 2.162, 5.35], [6.49, 2.161, 6.877], [6.49, 6.485, 6.877], [2.154, 2.162, 6.906], [2.155, 6.486, 6.905], [6.648, 4.323, 8.378], [6.648, 8.648, 8.378], [2.164, 4.325, 8.457], [2.164, 8.647, 8.457], [4.476, 4.313, 9.959], [4.476, 0.012, 9.959], [0.155, 8.646, 10.44], [0.155, 4.325, 10.44], [6.427, 6.485, 11.335], [6.432, 2.162, 11.336], [2.661, 6.487, 11.434], [2.653, 2.164, 11.431], [4.489, 4.324, 12.794], [4.489, 0.001, 12.794], [7.504, 4.325, 12.912], [7.504, 8.648, 12.912], [1.528, 8.646, 12.922], [1.528, 4.326, 12.922], [6.459, 6.486, 14.103], [6.448, 2.162, 14.106], [3.551, 2.162, 14.08], [3.552, 6.486, 14.085], [0.658, 2.163, 14.126], [0.656, 6.486, 14.127], [5.427, 4.326, 15.367], [5.427, -0.001, 15.367], [8.321, 4.321, 15.415], [8.321, 0.004, 15.415], [2.58, 0.002, 15.405], [2.58, 4.323, 15.405], [1.63, 2.163, 16.66], [1.63, 6.486, 16.65], [7.389, 2.163, 16.67], [7.39, 6.486, 16.676], [4.532, 2.163, 16.666], [4.528, 6.486, 16.676], [0.666, -0.002, 17.967], [0.666, 4.327, 17.967], [6.416, 0.002, 17.968], [6.416, 4.323, 17.968], [3.538, -0.002, 17.96], [3.538, 4.327, 17.96], [8.377, 6.486, 19.239], [8.376, 2.163, 19.237], [5.489, 6.486, 19.22], [5.48, 2.163, 19.232], [2.609, 6.486, 19.251], [2.612, 2.163, 19.234], [7.421, 4.327, 20.526], [7.421, -0.002, 20.526], [4.516, 4.316, 20.562], [4.516, 0.01, 20.562], [1.636, 4.325, 20.55], [1.636, 0.0, 20.55]]}}], "notes_on_the_results": {"notes": ["in cells 1, 2 and 3 the two interfaces together are rich in the semiconductor's anions, as the search could choose among a face's endings and add atoms; a real contact with fewer to draw on could have another barrier", "the chemical potentials given are in the middle of the range that the two crystals allow; the search could add or remove atoms at those, as if from a reservoir, and the interface energy includes what that gained; had the two crystals been their only source, with pure elements left over, the same cells would give about 2.6 J/m², or less if those elements reacted in turn", "the calculated gap is 0.2 to 0.4 eV narrower than the measured one"]}, "run_times": ["structure search with the learned potential PET-MAD, 5 runs (65 to 165 atoms): 327 to 1,018 s each on 16 vCPUs (AMD EPYC, Intel Xeon).", "r²SCAN relaxation in our DFT code, 3 runs (100 to 157 atoms): 124 to 527 s each on 16 vCPUs (AMD EPYC).", "r²SCAN single point in our DFT code (100 atoms): 877 s on 16 vCPUs (AMD EPYC).", "r²SCAN single point in our DFT code (157 atoms): 249 s on 60 vCPUs (AMD EPYC).", "r²SCAN single point in our DFT code (120 atoms): 307 s on 16 vCPUs (AMD EPYC)."]}